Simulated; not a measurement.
{"formula": "PaFeH6", "space_group": "R-3m", "property": "band gap", "method": {"name": "HSE06, without phonons or spin–orbit coupling", "program": "dft", "known_error": "We have no test on such magnets, and in our tests on four magnetic dioxides of actinides HSE06 missed the measured gap by 0.3 eV on average."}, "notes": ["Whether the gap is direct is judged in the zone of the magnetic cell, which is twice as large as the crystal's primitive cell and folds its bands.", "If this gap lies between the filled and the empty d levels of Fe, HSE06 may overstate it, since in pyrite it sets such levels over 1 eV farther apart than GW does (Zhang and Jiang, 2021, Front. Chem. 9, 747972).", "Spin–orbit coupling, which is left out, splits the 5f bands of protactinium, and may change this gap markedly.", "The remaining notes are on the crystal's structure and ground state.", "Few compounds of Pa have been made, so a missing competing phase is likelier than usual.", "A partly filled 5f shell has several states in r²SCAN, and a calculation can end in one that is up to 0.1 eV per atom above the lowest, with another gap and another ranking of the magnetic orders.", "r²SCAN puts the filled 5f levels of protactinium too high and the empty ones too low, so the real gap may be much wider than r²SCAN's.", "r²SCAN can choose the wrong magnetic order, or give one to a crystal that really has none."], "caution": "The crystal's structure or ground state is in some doubt; see the notes after the results.", "structure": {"cell": {"a": 4.322, "c": 10.861}, "sites": [["Pa", "3a", 0, 0, 0], ["Fe", "3b", 0, 0, 0.5], ["H", "18h", 0.1585, 0.8415, 0.2428]], "relaxed_in": "r²SCAN", "starting_structure": "a guess, made by putting other elements into another crystal's structure, and relaxing or resizing it with learned potentials"}, "values": {"band_gap_eV": 2.37, "gap_type": "indirect", "least_direct_gap_eV": 2.4, "band_gap_with_spin_orbit_eV": null, "sizes_of_the_largest_moments_within_atomic_spheres_μB": {"Pa": 0.81}}, "ground_state": {"method": "r²SCAN", "program": "dft", "energy_above_hull_meV_per_atom": 0, "band_gap_eV": 0.58, "band_gap_with_spin_orbit_eV": 0.46, "magnetic_order": "antiferromagnetic"}, "notes_on_the_results": {"notes": ["HSE06 with spin–orbit coupling isn't set up here for magnets. The change that the coupling makes in r²SCAN would leave a gap of 2.25 eV, but what it does to this partly filled shell there needn't hold in HSE06.", "The remaining notes are on the crystal's structure and ground state.", "The ground state's moments on protactinium are the spins alone, without the orbital moments that spin–orbit coupling brings. The real moments on protactinium, and their order, may be quite different, or they may vanish."]}, "run_times": {"this_property": ["HSE06 single point with band energies, 2 runs (16 atoms, 75 k-points, bands at 10 k-points, spin-polarised): 2.5 to 4.8 min each on 16 vCPUs (Intel Xeon).", "PBEsol+U single point, 2 runs (16 atoms, 24 k-points, spin-polarised): 10 to 20 s each on 4 vCPUs (Intel Xeon).", "PBEsol+U search for the lowest filling of the orbitals (16 atoms, 24 k-points, spin-polarised, light settings): 55 s on 4 vCPUs (Intel Xeon).", "Together these used 2.0 vCPU-hours."]}}